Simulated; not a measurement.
{"formula": "TlIn2PuI6", "space_group": "R3", "property": "magnetic ground state among collinear orders", "method": {"name": "r²SCAN+U (U = 1 eV on Pu)", "program": "dft", "known_error": "Our tests don't give its error for the magnetic order of a compound of Np or Pu, and it can choose the wrong order, or give one to a crystal that really has none."}, "notes": ["The moments are spins alone, and a site's is that within a sphere whose radius is about 0.4 of its atom's shortest bond.", "The values with spin–orbit coupling rest on a further run, with no atom moved and the spins started along c. All the others leave it out. A small change in an actinide's spin doesn't show that the coupling matters little.", "The moments on plutonium are the spins alone, without the orbital moment, which opposes the spin and is usually as large or larger. The real moments on plutonium, and their order, may be quite different, or they may vanish. With five 5f electrons plutonium's real moment is about 1 μB at most, and with six it is zero, so a larger spin here doesn't mean a larger real moment."], "caution": "Some of these results are doubtful; see the notes after them.", "values": {"magnetic_order": "ferromagnetic", "kind_of_order_is_decided_in_this_method": false, "net_moment_μB_per_formula_unit": 5.0, "magnetisation_T": 0.12, "site_moments_μB": {"Pu": 4.94}, "with_spin_orbit": {"sizes_of_spin_moments_μB": {"Pu": 4.76}, "net_spin_moment_μB_per_formula_unit": 4.86}, "without_it_on_the_same_k_points": {"sizes_of_spin_moments_μB": {"Pu": 4.94}, "net_spin_moment_μB_per_formula_unit": 5.0}, "list_of_orders": [{"order": "spins opposed in all of the Pu–Pu pairs at 8.62 Å, all at 8.63 Å and none at 8.92 Å", "energy_meV_per_magnetic_atom": -0.1}, {"order": "spins opposed in all of the Pu–Pu pairs at 8.62 Å, none at 8.63 Å and all at 8.92 Å", "energy_meV_per_magnetic_atom": -0.1}, {"order": "spins opposed in none of the Pu–Pu pairs at 8.62 Å, all at 8.63 Å and none at 8.92 Å", "energy_meV_per_magnetic_atom": 0.0}, {"order": "spins opposed in none of the Pu–Pu pairs at 8.62 Å, all at 8.63 Å and all at 8.92 Å", "energy_meV_per_magnetic_atom": 0.0}, {"order": "parallel spins", "energy_meV_per_magnetic_atom": 0}]}, "structure": {"cell": {"a": 8.63, "c": 22.21}, "sites": [["Tl", "3a", 0, 0, 0], ["In", "3a", 0, 0, 0.1954], ["In", "3a", 0, 0, 0.707], ["Pu", "3a", 0, 0, 0.5092], ["I", "9b", 0.0025, 0.7175, 0.5976], ["I", "9b", 0.0564, 0.3448, 0.0999]], "relaxed_in": "r²SCAN+U (U = 1 eV on Pu)", "starting_structure": "a calculated one from the Alexandria database"}, "ground_state": {"method": "r²SCAN+U", "program": "dft", "energy_above_hull_meV_per_atom": 28}, "notes_on_the_results": {"notes": ["By their coarse meshes of k-points, the list's energies can be several meV off.", "The magnetic order is undecided, since the lowest states are too close to rank with confidence. One of them has opposed spins and no net moment, and the values are for another. The spins lie 8.6 Å or more apart and hardly couple, so they would be paramagnetic at all but the lowest temperatures.", "No state is clearly lower than this one, of those found from eight collinear starts. The list's distances and energies, per Pu, are from rougher runs with fewer k-points, on the structure relaxed from parallel spins. With the full k-points, and relaxed only where that promised a gain, the best other state lies 0.1 meV per Pu lower. That is so slight that parallel spins are shown by convention. The list leaves out further states, from 0.0 up.", "An order of the f orbitals shifts atoms by up to 0.03 Å, which is averaged out in the structure that is given.", "The electrons with a U may settle in several states, and this is the lowest that a search found in this cell. The orbitals with a U have less symmetry than the starting structure, and the atoms were free to follow. A run that starts from free atoms' orbitals, with high parallel spins, ends instead in another insulating state. That lies 4 meV per atom above the lowest state that a search of the orbitals finds, with both on a starting guess that a learned potential had relaxed and DFT hadn't."]}}